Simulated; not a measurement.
{"formula": "BaSrCu2As4", "space_group": "Amm2", "property": "electric field gradients and quadrupole couplings", "method": {"name": "r²SCAN", "program": "dft", "known_error": "In our tests on 74 crystals, 83 quadrupole couplings of various elements lay typically 10% from the measured ones, and within 25% four times in five, though small ones can be far off."}, "notes": ["The gradients are for atoms at rest. Vzz is the tensor's principal value of largest size. A coupling is the size of eQVzz/h, for the isotope's tabulated quadrupole moment Q (Stone, IAEA, INDC(NDS)-0833, 2021). A site's number counts its element's sites in the structure's order."], "caution": "Some of these results are doubtful; see the notes after them.", "values": {"sites": {"Ba": {"Vzz_1e21_V_per_m2": 1.79, "asymmetry": 0.21, "isotope": "137Ba", "quadrupole_coupling_size_MHz": 10.2, "highest_NQR_line_MHz": 5.15}, "Sr": {"Vzz_1e21_V_per_m2": 1.33, "asymmetry": 0.16, "isotope": "87Sr", "quadrupole_coupling_size_MHz": 9.83, "highest_NQR_line_MHz": 1.64}, "Cu1": {"Vzz_1e21_V_per_m2": -1.51, "asymmetry": 0.79, "Vzz_axis": "along c (towards a neighbouring As)", "isotope": "63Cu", "quadrupole_coupling_size_MHz": 8.03, "highest_NQR_line_MHz": 4.41}, "Cu2": {"Vzz_1e21_V_per_m2": 0.7, "asymmetry": 0.21, "Vzz_axis": "along a", "isotope": "63Cu", "quadrupole_coupling_size_MHz": 3.73, "highest_NQR_line_MHz": 1.88}, "As1": {"Vzz_1e21_V_per_m2": -20.2, "asymmetry": 0.01, "isotope": "75As", "quadrupole_coupling_size_MHz": 152, "highest_NQR_line_MHz": 75.9}, "As2": {"Vzz_1e21_V_per_m2": 28.7, "asymmetry": 0.4, "isotope": "75As", "quadrupole_coupling_size_MHz": 216, "highest_NQR_line_MHz": 111}, "As3": {"Vzz_1e21_V_per_m2": 27.1, "asymmetry": 0.55, "isotope": "75As", "quadrupole_coupling_size_MHz": 204, "highest_NQR_line_MHz": 107}, "As4": {"Vzz_1e21_V_per_m2": -19.6, "asymmetry": 0.0, "isotope": "75As", "quadrupole_coupling_size_MHz": 147, "highest_NQR_line_MHz": 73.7}}}, "structure": {"cell": {"a": 4.571, "b": 4.572, "c": 16.867}, "sites": [["Ba", "2a", 0, 0, 0], ["Sr", "2b", 0.5, 0, 0.2107], ["Cu", "2a", 0, 0, 0.788], ["Cu", "2b", 0.5, 0, 0.4179], ["As", "2a", 0, 0, 0.3528], ["As", "2a", 0, 0, 0.643], ["As", "2b", 0.5, 0, 0.5711], ["As", "2b", 0.5, 0, 0.8517]], "relaxed_in": "r²SCAN", "starting_structure": "a calculated one from the Open Quantum Materials Database"}, "ground_state": {"method": "r²SCAN", "program": "dft", "energy_above_hull_meV_per_atom": 34, "magnetic_order": "none"}, "notes_on_the_results": {"notes": ["At Cu1, a coarser mesh of k-points changes the gradient by 9%.", "At Cu2, a coarser mesh of k-points changes the gradient by 18%.", "By Löwdin's projections, Cu1's d orbitals hold 9.70 electrons, and dxy + dx²−y² − (dxz + dyz)/2 − dz² is −0.03, with z along the axis of Vzz; Cu2's d orbitals hold 9.71 electrons, and dxy + dx²−y² − (dxz + dyz)/2 − dz² is +0.03, with z along the axis of Vzz. These counts move charge from anions to cations, so they compare only between sites with like neighbours, and to about 0.03 electron. A positive imbalance makes Vzz more positive, but uneven p orbitals, which aren't counted, often outweigh it.", "At Ba, Sr, As1, As2, As3 and As4, a coarser mesh of k-points may change the gradient by up to a quarter, or by 0.04 × 10²¹ V/m² where it is small."]}, "run_times": {"this_property": ["r²SCAN single point with electric field gradients, 2 runs (8 atoms): 25 s (1,050 k-points) and 41 s (2,400 k-points) on 16 vCPUs (AMD EPYC).", "r²SCAN single point (8 atoms, 540 k-points): 84 s on 4 vCPUs (AMD EPYC).", "Together these used 23 vCPU-minutes."]}}